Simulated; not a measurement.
{"material": "amorphous In₂Si₂O₇ on GaN", "family": "amorphous insulators on GaN and silicon carbide", "design": {"channel": "GaN", "host": "In", "guest": "Si", "share": 0.5, "nitrogen": 0}, "what": "one cell of amorphous In₂Si₂O₇", "formula": "In22O77Si22", "method": "Quenched from the melt with the learned potential PET-MAD, which also gave the vibrations, and relaxed with its cell in r²SCAN (our DFT code). The gap with vibrations is from one snapshot, so its difference from the gap at rest is noisy. A gap is at Γ. It passes over one filled level for every 20 anions, and up to as many empty ones that are spread over fewer than ten atoms. The optical permittivity is from r²SCAN in VASP.", "check_against_measurements": {"summary": "Barriers for holes were compared with 18 photoemission values from three groups, mostly of simple oxides on GaN. A change of insulator within one group's values was 0.63 eV off, against 1.03 eV for predicting no change, but among the metal oxides alone it was hardly better than predicting no change. Barriers for electrons failed the same check (1.6 eV off, no better than no change), and oxynitrides, the interface's own dipole and the other properties are unchecked.", "properties": {"barrier for holes": {"bar": "missed, with an error in a change of 0.63 eV, where 0.5 was allowed and predicting no change gives 1.03", "least_change_taken_as_resolved": "0.65 eV"}}, "failed": {"barrier for electrons": "an error in a change of 1.63 eV, against a bar of 0.50 and 1.60 for predicting no change"}}, "known_limit": "Against 12 measured cases on GaN and SiC, ten of this method's conduction edges were within about 0.8 eV, as often high as low. MgO's was about 3 eV too low, and that of an oxide of Al and Ti 1.5 eV too high. So a change in the barrier for electrons between insulators was no better than predicting none.", "caveats": ["By our own rule, a cell is partly crystallised if its cations' strongest Bragg peak is over half a perfect crystal's. Glassy ones have 0.15 to 0.4 of it, and some lie between.", "The hybrid's gaps of these glasses can miss those of real films by about 2 eV either way. Silica's is 9.9 eV against a measured 8.9 (Afanas'ev and Stesmans, 2000), and MgO's barriers on GaN are 2.3 eV for holes and 0.1 for electrons, against a measured 1.2 and 2.8 (Supardan and colleagues, 2019)."], "quench_ps": 14.4, "partly_crystallised": false, "density_g_cm3": 4.263, "optical_permittivity_zz": 2.941, "gap_ev": {"r2scan": 2.705, "hse06": 3.789, "dielectric_dependent_pbe0": 5.434, "dielectric_dependent_pbe0_with_vibrations": 5.058}, "cations": {"In": {"anions_around": 5.227, "median_bond_angstrom": 2.15}, "Si": {"anions_around": 4.0, "median_bond_angstrom": 1.623}}, "largest_force_left_ev_angstrom": 0.04, "structure_from_learned_potential": {"lattice_angstrom": [[12.014, 0.0, 0.0], [0.0, 12.014, 0.0], [0.0, 0.0, 12.014]], "sites_fractional": [["O", 0.5672, 0.7718, 0.6102], ["In", 0.3972, 0.775, 0.6222], ["O", 0.9705, 0.1111, 0.0909], ["O", 0.0973, 0.4286, 0.9754], ["In", 0.7852, 0.6197, 0.2772], ["O", 0.5165, 0.4216, 0.2079], ["In", 0.7868, 0.5872, 0.9615], ["O", 0.1132, 0.9543, 0.136], ["O", 0.7907, 0.1678, 0.5405], ["In", 0.1888, 0.6559, 0.7879], ["O", 0.2183, 0.0225, 0.8599], ["O", 0.253, 0.7846, 0.7105], ["O", 0.775, 0.4359, 0.2557], ["O", 0.8768, 0.5453, 0.8162], ["O", 0.6943, 0.7271, 0.9503], ["O", 0.4559, 0.057, 0.4711], ["O", 0.1639, 0.1744, 0.1588], ["O", 0.3907, 0.3746, 0.0247], ["Si", 0.787, 0.2532, 0.4381], ["Si", 0.0119, 0.8316, 0.8126], ["O", 0.3672, 0.1339, 0.0929], ["O", 0.0302, 0.3897, 0.1863], ["O", 0.6729, 0.5197, 0.6534], ["O", 0.6589, 0.5897, 0.3926], ["O", 0.5922, 0.0347, 0.651], ["In", 0.0972, 0.0884, 0.7487], ["Si", 0.9294, 0.1572, 0.9727], ["O", 0.1729, 0.4843, 0.7682], ["In", 0.6966, 0.8732, 0.6762], ["In", 0.2684, 0.4331, 0.9106], ["O", 0.0749, 0.3416, 0.4568], ["Si", 0.6686, 0.3438, 0.8611], ["O", 0.3082, 0.1076, 0.3084], ["In", 0.6783, 0.6585, 0.5466], ["Si", 0.2283, 0.617, 0.1983], ["O", 0.7916, 0.9152, 0.0602], ["O", 0.6773, 0.216, 0.145], ["Si", 0.0727, 0.0752, 0.1758], ["O", 0.4451, 0.9302, 0.2927], ["Si", 0.4167, 0.4338, 0.5401], ["O", 0.0209, 0.1878, 0.8749], ["O", 0.4497, 0.7784, 0.8189], ["O", 0.3899, 0.9503, 0.6522], ["Si", 0.8819, 0.6442, 0.7204], ["O", 0.9978, 0.7151, 0.7367], ["Si", 0.3194, 0.2494, 0.6964], ["O", 0.3228, 0.3108, 0.2234], ["In", 0.1814, 0.9136, 0.9934], ["O", 0.8791, 0.2835, 0.9903], ["In", 0.7179, 0.9086, 0.2069], ["Si", 0.4501, 0.6659, 0.8903], ["O", 0.8406, 0.0703, 0.9173], ["O", 0.1934, 0.6073, 0.3315], ["O", 0.8646, 0.9827, 0.4534], ["O", 0.996, 0.105, 0.5828], ["Si", 0.5583, 0.506, 0.7237], ["In", 0.133, 0.3991, 0.6124], ["O", 0.4542, 0.5234, 0.6383], ["O", 0.7902, 0.3809, 0.4826], ["O", 0.3416, 0.494, 0.4473], ["O", 0.8166, 0.9977, 0.6742], ["O", 0.6949, 0.9313, 0.8513], ["O", 0.9841, 0.8033, 0.4545], ["In", 0.4347, 0.2069, 0.9581], ["Si", 0.3927, 0.4083, 0.1613], ["O", 0.19, 0.2168, 0.6733], ["O", 0.3474, 0.882, 0.0009], ["O", 0.5662, 0.384, 0.7802], ["Si", 0.8057, 0.9364, 0.9321], ["O", 0.1083, 0.7845, 0.898], ["O", 0.7725, 0.7176, 0.7196], ["In", 0.367, 0.9331, 0.8309], ["Si", 0.6178, 0.7125, 0.06], ["In", 0.6118, 0.4252, 0.3496], ["O", 0.7073, 0.0477, 0.292], ["O", 0.9818, 0.3651, 0.6908], ["O", 0.8961, 0.5793, 0.6003], ["O", 0.4933, 0.6726, 0.0199], ["O", 0.5422, 0.5883, 0.8267], ["O", 0.6959, 0.6244, 0.1302], ["O", 0.512, 0.1424, 0.2752], ["In", 0.9732, 0.3693, 0.8605], ["Si", 0.8612, 0.8492, 0.4317], ["O", 0.158, 0.571, 0.5395], ["In", 0.0139, 0.6445, 0.4812], ["Si", 0.2613, 0.6027, 0.4489], ["O", 0.7777, 0.3229, 0.7851], ["O", 0.6964, 0.4304, 0.9634], ["O", 0.0439, 0.0653, 0.3056], ["Si", 0.4302, 0.0542, 0.338], ["O", 0.0382, 0.9324, 0.7345], ["O", 0.911, 0.516, 0.0567], ["O", 0.2742, 0.7376, 0.1735], ["O", 0.7681, 0.8029, 0.5176], ["O", 0.9351, 0.5737, 0.3493], ["O", 0.4154, 0.1659, 0.6582], ["O", 0.3196, 0.5216, 0.1687], ["O", 0.3352, 0.2885, 0.8257], ["In", 0.8213, 0.4147, 0.6452], ["In", 0.0453, 0.1734, 0.4293], ["In", 0.4041, 0.8437, 0.1553], ["Si", 0.8675, 0.0566, 0.5678], ["O", 0.8934, 0.2388, 0.3566], ["O", 0.6732, 0.2487, 0.364], ["O", 0.1159, 0.5884, 0.1258], ["O", 0.3242, 0.3564, 0.6085], ["O", 0.8142, 0.8042, 0.3076], ["O", 0.9006, 0.8519, 0.8855], ["O", 0.6188, 0.2282, 0.9114], ["In", 0.6341, 0.0865, 0.8131], ["In", 0.7698, 0.3528, 0.1075], ["O", 0.5845, 0.8159, 0.142], ["O", 0.3293, 0.7108, 0.4788], ["In", 0.9516, 0.4044, 0.3349], ["Si", 0.2938, 0.1822, 0.1937], ["Si", 0.4651, 0.0509, 0.6044], ["Si", 0.0391, 0.4817, 0.0911], ["O", 0.3285, 0.601, 0.893], ["Si", 0.6436, 0.1598, 0.2603], ["O", 0.5213, 0.3752, 0.4879], ["O", 0.4735, 0.0651, 0.8699]]}, "structure_after_r2scan": {"lattice_angstrom": [[11.678, -0.004, -0.511], [-0.004, 12.556, -0.29], [-0.511, -0.29, 11.654]], "sites_fractional": [["O", 0.5396, 0.7688, 0.634], ["In", 0.3605, 0.765, 0.6131], ["O", 0.9697, 0.1175, 0.1242], ["O", 0.1221, 0.3825, 0.9747], ["In", 0.7961, 0.6214, 0.2923], ["O", 0.5535, 0.421, 0.1966], ["In", 0.7916, 0.5696, 0.9631], ["O", 0.1398, 0.991, 0.167], ["O", 0.761, 0.1666, 0.5223], ["In", 0.1992, 0.677, 0.8106], ["O", 0.2274, 0.0489, 0.8634], ["O", 0.1898, 0.7333, 0.6441], ["O", 0.7879, 0.4393, 0.2566], ["O", 0.849, 0.5587, 0.7984], ["O", 0.7193, 0.7174, 0.9411], ["O", 0.4447, 0.0193, 0.4749], ["O", 0.1625, 0.2042, 0.2023], ["O", 0.4087, 0.3623, 0.0129], ["Si", 0.7822, 0.2555, 0.4317], ["Si", 0.0357, 0.8529, 0.8175], ["O", 0.3334, 0.142, 0.0828], ["O", 0.0539, 0.4143, 0.1923], ["O", 0.6559, 0.527, 0.6339], ["O", 0.6591, 0.5932, 0.3905], ["O", 0.5683, 0.0085, 0.6721], ["In", 0.0821, 0.0898, 0.7551], ["Si", 0.9085, 0.1577, 0.0066], ["O", 0.1712, 0.5115, 0.7728], ["In", 0.6846, 0.8744, 0.6782], ["In", 0.273, 0.4248, 0.895], ["O", 0.0763, 0.3591, 0.4718], ["Si", 0.6608, 0.3467, 0.8533], ["O", 0.3405, 0.1267, 0.3127], ["In", 0.6418, 0.6737, 0.542], ["Si", 0.2531, 0.6061, 0.1675], ["O", 0.8253, 0.8838, 0.0698], ["O", 0.5949, 0.2102, 0.1196], ["Si", 0.0817, 0.0986, 0.2167], ["O", 0.3982, 0.9166, 0.2795], ["Si", 0.4035, 0.4077, 0.5213], ["O", 0.9902, 0.1745, 0.8979], ["O", 0.3861, 0.7574, 0.8119], ["O", 0.3569, 0.9348, 0.6556], ["Si", 0.8877, 0.6541, 0.7198], ["O", 0.993, 0.7275, 0.7802], ["Si", 0.3054, 0.2349, 0.6749], ["O", 0.362, 0.3137, 0.222], ["In", 0.2235, 0.9984, 0.0289], ["O", 0.8472, 0.2724, 0.0232], ["In", 0.7551, 0.9231, 0.2153], ["Si", 0.4462, 0.6594, 0.884], ["O", 0.8109, 0.0673, 0.9567], ["O", 0.2095, 0.6035, 0.2954], ["O", 0.8416, 0.9813, 0.4646], ["O", 0.9656, 0.1205, 0.6063], ["Si", 0.5467, 0.5068, 0.7068], ["In", 0.0977, 0.4501, 0.6205], ["O", 0.4292, 0.5042, 0.6234], ["O", 0.7671, 0.3757, 0.4895], ["O", 0.3341, 0.464, 0.4152], ["O", 0.7879, 0.0225, 0.6857], ["O", 0.7053, 0.9153, 0.8584], ["O", 0.941, 0.8009, 0.5224], ["In", 0.4458, 0.1994, 0.965], ["Si", 0.4196, 0.4035, 0.1499], ["O", 0.1747, 0.1895, 0.6446], ["O", 0.3679, 0.9102, 0.0101], ["O", 0.5612, 0.3929, 0.7644], ["Si", 0.821, 0.9325, 0.9474], ["O", 0.1566, 0.8249, 0.8905], ["O", 0.7786, 0.724, 0.6796], ["In", 0.3666, 0.9387, 0.8387], ["Si", 0.6497, 0.7252, 0.054], ["In", 0.6239, 0.43, 0.3698], ["O", 0.7509, 0.0809, 0.2208], ["O", 0.976, 0.3653, 0.7037], ["O", 0.9423, 0.5797, 0.6165], ["O", 0.5133, 0.6963, 0.0082], ["O", 0.5372, 0.5961, 0.8096], ["O", 0.7186, 0.6318, 0.1277], ["O", 0.5489, 0.0709, 0.2888], ["In", 0.9554, 0.3424, 0.8765], ["Si", 0.8324, 0.8513, 0.4555], ["O", 0.1659, 0.5595, 0.5031], ["In", 0.0471, 0.6791, 0.5132], ["Si", 0.27, 0.5785, 0.421], ["O", 0.7782, 0.3361, 0.7902], ["O", 0.6821, 0.4307, 0.9661], ["O", 0.0625, 0.0872, 0.3492], ["Si", 0.4301, 0.0301, 0.3371], ["O", 0.0456, 0.9322, 0.7171], ["O", 0.9383, 0.4819, 0.0011], ["O", 0.3011, 0.7171, 0.1378], ["O", 0.7076, 0.8277, 0.5008], ["O", 0.9511, 0.5848, 0.3719], ["O", 0.3988, 0.1428, 0.656], ["O", 0.3491, 0.5125, 0.1562], ["O", 0.3241, 0.2819, 0.8079], ["In", 0.8159, 0.4354, 0.6552], ["In", 0.0545, 0.1961, 0.4811], ["In", 0.4293, 0.8219, 0.1424], ["Si", 0.8386, 0.0684, 0.5741], ["O", 0.9014, 0.2521, 0.3748], ["O", 0.6746, 0.2501, 0.3291], ["O", 0.1421, 0.5724, 0.0769], ["O", 0.3205, 0.3267, 0.5824], ["O", 0.8193, 0.8056, 0.3199], ["O", 0.9413, 0.9029, 0.8981], ["O", 0.6148, 0.2331, 0.888], ["In", 0.6518, 0.0775, 0.826], ["In", 0.7111, 0.3453, 0.1193], ["O", 0.6159, 0.8244, 0.1423], ["O", 0.3575, 0.6734, 0.464], ["In", 0.9651, 0.4158, 0.334], ["Si", 0.3005, 0.1985, 0.2046], ["Si", 0.4413, 0.0269, 0.6111], ["Si", 0.065, 0.4635, 0.0721], ["O", 0.3378, 0.5863, 0.9081], ["Si", 0.6369, 0.1485, 0.2356], ["O", 0.5195, 0.3611, 0.4789], ["O", 0.4904, 0.0573, 0.8884]]}, "run_times": ["r²SCAN and HSE06 on the channel's crystal in our DFT code (4 atoms): 11 s on 16 vCPUs (Intel Xeon).", "melt, quench and vibrations of the glass with PET-MAD, 6 runs (121 atoms): 1,505 to 3,036 s each on 4 vCPUs (AMD EPYC, Intel Xeon).", "r²SCAN relaxation of the glass in our DFT code, 6 runs (121 atoms): 483 to 802 s each on 16 vCPUs (AMD EPYC, Intel Xeon).", "levels of the glass in our DFT code, once with HSE06 and twice with dielectric-dependent PBE0, 6 runs (121 atoms): 249 to 633 s each on 16 vCPUs (AMD EPYC, Intel Xeon).", "melt and quench of the insulator on the channel with PET-MAD, 10 runs (298 atoms): 911 to 1,715 s each on 16 vCPUs (AMD EPYC, Intel Xeon).", "r²SCAN relaxation of the stack in our DFT code, 10 runs (388 atoms): 369 to 1,154 s each on 16 vCPUs (AMD EPYC, Intel Xeon)."]}